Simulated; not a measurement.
{"formula": "SrMgBiH", "space_group": "P4/nmm", "property": "band gap", "method": {"name": "HSE06, without phonons or spin–orbit coupling, but for the values that name the coupling", "program": "dft", "known_error": "In our tests on 56 compounds of Tl, Pb or Bi, HSE06 without spin–orbit coupling missed the measured gap by 0.5 eV on average, and was usually too wide."}, "notes": ["The change that spin–orbit coupling makes to the gap is from HSE06 made self-consistent with it.", "The gap with the coupling is the one to compare with measurement.", "In our tests on 16 gaps under 4 eV, HSE06 with the coupling was 0.2 eV narrower than measured on average, and it can be 1 eV narrower in an ionic crystal."], "values": {"band_gap_eV": 0.9, "gap_type": "indirect", "valence_top_at": "Z", "conduction_bottom_at": "M", "least_direct_gap_eV": 1.45, "least_direct_gap_at": "Z", "band_gap_with_spin_orbit_eV": 0.41, "least_direct_gap_with_spin_orbit_eV": 0.86}, "structure": {"origin_choice": 2, "cell": {"a": 4.566, "c": 9.28}, "sites": [["Sr", "2c", 0.25, 0.25, 0.3761], ["Mg", "2a", 0.75, 0.25, 0], ["Bi", "2c", 0.25, 0.25, 0.8011], ["H", "2b", 0.75, 0.25, 0.5]], "relaxed_in": "r²SCAN", "starting_structure": "a calculated one from the Alexandria database"}, "ground_state": {"method": "r²SCAN", "program": "dft", "energy_above_hull_meV_per_atom": 0, "band_gap_eV": 0.82, "band_gap_with_spin_orbit_eV": 0.38, "magnetic_order": "none"}, "run_times": {"this_property": ["HSE06 single point (8 atoms, 72 k-points): 16 s on 16 vCPUs (Intel Xeon).", "HSE06 single point with band energies (8 atoms, 18 k-points, bands at 2 k-points): 10 s on 16 vCPUs (Intel Xeon).", "HSE06+SOC single point with band energies (8 atoms, 18 k-points, bands at 2 k-points): 40 s on 16 vCPUs (Intel Xeon).", "Together these used 18 vCPU-minutes."]}}